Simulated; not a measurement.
{"formula": "HgZnSe2", "space_group": "Pmn2_1", "property": "relaxed structure and formation energy", "method": {"name": "r²SCAN+rVV10", "program": "dft", "known_error": "On compounds with a large volume per atom in our tests, it missed measured formation enthalpies by 0.06 eV per atom and volumes by 1.7% on average. Its competing phases and elements may have used any of our builds. Put on one zero, their energies agreed within 0.13 meV per atom in nine of ten, but about one magnetic run in fifty ended in another state."}, "notes": ["A learned potential took the relaxation's first steps, and DFT finished it. No distortion of lower symmetry was looked for, except any that an order of spins or orbitals brings, so the crystal may be unstable against one.", "The values with spin–orbit coupling rest on a further run, with no atom moved. All the others leave it out.", "The hull is built from a list of measured and predicted phases of these elements, in the same method. Most of those were relaxed by a learned potential and then loosely by DFT, which in a few left the potential's cell as it was.", "A label such as Se1 counts that element's sites, in the structure's order.", "The formation energy is relative to solid Hg, hcp Zn and trigonal Se."], "caution": "Some of these results are doubtful; see the notes after them.", "values": {"formation_energy_eV_per_atom": -0.508, "energy_above_hull_meV_per_atom": 33, "cohesive_energy_eV_per_atom": 2.46, "band_gap_eV": 0.33, "gap_is_direct": true, "least_direct_gap_eV": 0.33, "density_g_per_cm3": 6.91, "volume_Å3_per_atom": 25.46, "magnetic_order": "none", "formation_energy_with_spin_orbit_eV_per_atom": -0.514, "band_gap_with_spin_orbit_eV": 0.28, "least_direct_gap_with_spin_orbit_eV": 0.28, "dimensions_of_bonding": 3, "is_polar": true, "nearest_neighbours_Å": {"Zn–Se": 2.43, "Hg–Se": 2.64}, "neighbours": {"Hg": "4 Se (3 at 2.64 and 1 at 2.65 Å) [HgSe₄ tetrahedron, angles 103 to 115°]", "Zn": "4 Se (1 at 2.43, 1 at 2.47 and 2 at 2.48 Å) [ZnSe₄ tetrahedron, angles 106 to 113°]", "Se1": "1 Zn at 2.43 Å and 3 Hg (2 at 2.64 and 1 at 2.65 Å)", "Se2": "3 Zn (1 at 2.47 and 2 at 2.48 Å) and 1 Hg at 2.64 Å"}, "lowest_mixture_of_other_formulas": [{"formula": "HgSe", "space_group": "P3_221", "share_of_atoms": 0.5, "formation_energy_eV_per_atom": -0.254, "structure_is_from": "the Materials Project"}, {"formula": "ZnSe", "space_group": "F-43m", "share_of_atoms": 0.5, "formation_energy_eV_per_atom": -0.828, "structure_is_from": "the Materials Project"}], "energy_above_that_mixture_meV_per_atom": 33}, "structure": {"cell": {"a": 4.126, "b": 7.275, "c": 6.785}, "sites": [["Hg", "2a", 0, 0.0999, 0], ["Zn", "2a", 0, 0.4208, 0.4967], ["Se", "2a", 0, 0.1036, 0.6089], ["Se", "2a", 0, 0.4406, 0.134]], "relaxed_in": "r²SCAN+rVV10", "before_relaxation": {"source": "a calculated one from the Alexandria database", "space_group": "Pmn2_1", "cell": {"a": 4.209, "b": 7.396, "c": 6.918}, "sites": [["Hg", "2a", 0, 0.0972, 0], ["Zn", "2a", 0, 0.4213, 0.4966], ["Se", "2a", 0, 0.1041, 0.6103], ["Se", "2a", 0, 0.4393, 0.1333]]}}, "notes_on_the_results": {"notes": ["With a gap as narrow as this crystal's, r²SCAN+rVV10 can put the wrong valley lowest, as it does in Ge.", "Through its 4 Se, Hg shares corners with 6 Hg (Hg–Se–Hg 103 to 106°) and 6 Zn. Through its 4 Se, Zn shares corners with 6 Hg and 6 Zn (Zn–Se–Zn 113 to 114°).", "Another structure of this formula, one from Alexandria in space group I-42d, lies 17 meV per atom below the crystal. That structure has a formation energy of −0.524 eV per atom and 25.4 Å³ per atom, and is listed with 8 atoms in its primitive cell. On its own mesh of k-points, that structure's gap is 0.4 eV in r²SCAN+rVV10 (a full calculation, which looks between those k-points, may find it up to 1 eV narrower, or closed).", "The HgSe in the mixture lies 24 meV per atom below its usual form, which is in space group F-43m (COD 9000047).", "No moments survive from a start with parallel spins.", "The band gap is direct, at Γ.", "Spin–orbit coupling changes the gap by at most a third, and on average narrows the direct gaps by under a third of the least one, so the bands are taken not to be inverted by it.", "In r²SCAN+rVV10, a gap as narrow as this crystal's is often half the real one, or less."]}, "run_times": {"relaxation_and_ground_state": ["The learned potential PET-MAD, first guess at the structure, which DFT may not use (8 atoms): 18 s on 4 vCPUs (Intel Xeon).", "r²SCAN+rVV10 single point, 6 runs (8 atoms): from 10 s (60 k-points, light settings) to 23 s (180 k-points) on 4 vCPUs (AMD EPYC), summing to 1.7 min.", "r²SCAN+rVV10 relaxation (8 atoms, 90 k-points, 5 steps): 30 s on 4 vCPUs (AMD EPYC).", "r²SCAN+rVV10 single point with band energies (8 atoms, 120 k-points, bands at 142 k-points): 17 s on 16 vCPUs (AMD EPYC).", "r²SCAN+rVV10 single point with band energies (8 atoms, 120 k-points, bands at 4 k-points): 17 s on 4 vCPUs (AMD EPYC).", "r²SCAN+rVV10+SOC single point with band energies, 2 runs (8 atoms, 60 k-points): 15 s (bands at 11 k-points) and 17 s (with a search for the band edges over many further k-points) on 16 vCPUs (AMD EPYC).", "Together these used 24 vCPU-minutes."]}}